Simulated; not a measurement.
{"reaction": "Al(OiPr)3 + NH3 → Al(NH2)(OiPr)2 + iPrOH", "what": "Exchange of OiPr in triisopropoxoaluminium with NH3, in the gas", "ligands": {"OiPr": "isopropoxo", "NH2": "amido"}, "about": "Each species is calculated as one uncharged molecule in vacuum, in its lowest form found, whatever its form in a real solid, liquid or vapour. Molecules are chosen to fill series, and some have never been made.", "series": ["Exchange of OiPr in M(OiPr)3 with NH3, in the gas", "Exchange of X in AlX3 with NH3, in the gas", "Exchange of OiPr in Al(OiPr)3 with a co-reactant, in the gas"], "method": {"program": "The DFT code, in Gaussian basis sets, with all electrons and scalar relativity (X2C).", "structures": "Shapes, conformers and spins were searched with the learned potential OrbMol-v2. The lowest few of each spin were then relaxed in PBE0-D3(BJ), which also gave the harmonic vibrations. That used x2c-TZVPPall on C and H, and the energies' basis on other atoms.", "energies": "Single points on those structures, each with a search for lower electronic states, in x2c-TZVPPall (quadruple zeta from K on) with added diffuse functions, and with no counterpoise correction. Open shells are unrestricted, and so is a singlet where that lowers it. Each species has the spin that is lowest in ωB97M-V, which is the main method. ωB97M(2) is a double hybrid.", "CCSD(T)": "On restricted Hartree–Fock orbitals, in x2c-TZVPPall, plus MP2's change on going to x2c-QZVPPall with added diffuse functions. Hf to Hg instead have cc-pwCVTZ-PP and cc-pwCVQZ-PP, with core potentials. The valence is correlated, with any shells just under it, and the rest is frozen. It isn't extrapolated to a complete basis.", "thermal_terms": "An ideal gas at 1 bar, of rigid rotors with PBE0-D3(BJ)'s unscaled harmonic vibrations. The entropy of modes under about 100 cm⁻¹ is damped by Grimme's formula. Only one conformer counts, so entropies and free energies of floppy molecules are rough. All the methods share these terms, and the spin–orbit shift.", "charges_and_bond_orders": "Intrinsic charges and spin populations come from the DFT code's own form of intrinsic atomic orbitals, and bond orders are Wiberg–Mayer indices in similar orbitals.", "spin_orbit_coupling": "Only degenerate radicals' first-order lowering is counted, from their PBE0 orbitals, or for a free atom from the DFT code's built-in PBE atom."}, "check_against_measurements": "This reaction counts as unchecked, as the check had too few cases like it. On 30 measured exchange enthalpies (nearly all the mean, per ligand, of replacing all of a centre's halides, methyls or hydrides with HF or water), ωB97M-V is off by a mean of 5 kJ/mol (11%), and passes the marks that were set beforehand.", "check_of_the_search": "Of 139 random reactions that were searched again, with 2.5 times the effort and other random starts, 0 of 263 species and 2 of 32 saddles came out over 4 kJ/mol lower. The largest fall in a barrier was 41 kJ/mol (13%). The reaction enthalpies moved by a mean of 0.1 kJ/mol (0.04%). That leaves out 1 whose repeat hadn't ended.", "products_less_reactants": {"enthalpy_at_298_K_kJ_per_mol": {"ωB97M-V": 47.8, "PBE0-D3(BJ)": 45.6, "r²SCAN-D4": 49.0, "ωB97M(2)": 47.5, "CCSD(T)": 48.5}, "agreement": "The 5 values agree on its sign. They span 3 kJ/mol, or 7% of ωB97M-V's.", "its_parts_kJ_per_mol": {"ωB97M-V electronic energy": 49.7, "spin–orbit shift": 0.0, "PBE0-D3(BJ) zero-point energy": 0.6, "heating to 298 K": -2.4}, "PBE0-D3(BJ)_entropy_at_298_K_J_per_mol_K": 60, "ωB97M-V_Gibbs_energy_at_1_bar_kJ_per_mol": {"298 K": 30, "500 K": 15, "700 K": 0}, "D3(BJ)_dispersion's_part_of_PBE0's_value_kJ_per_mol": 7.3}, "barrier": {"path": "One step, in the reactant's spin, in which one molecule of the co-reactant binds to the centre, and passes a hydrogen to the leaving ligand's donor atom. No other mechanism was searched, and one may be faster. Any complex of the two reactants isn't calculated here. Where a Lewis acid meets a base such as NH3 or H2O, the barrier from their complex can be higher by 100 kJ/mol or more.", "search": "It's the lowest found in 48 tries with the learned potential OrbMol-v2, refined in PBE0-D3(BJ). Only the potential's own saddle, which lies close by, was followed downhill to both sides.", "check_against_measurements": "This kind of step is unchecked, as the check had no such case. A check on 9 measured activation energies (of β-hydride elimination from alkyls of B, Al and Ga, and of the decay of SiH4, Si2H6 and GeH4) missed its marks, as only 5 gave a saddle in PBE0. With ωB97M-V added for such saddles, 9 of the same cases give one, and ωB97M-V is off by a mean of 10 kJ/mol (6.3%), and most on Si2H6, whose saddle lies under its products. Its changes between like molecules are 83% off, and too few are clear for a verdict.", "notes": ["The saddle lies below the separate reactants, which first bind to each other.", "In enthalpy the saddle lies below the separate products, so parting those takes more than this barrier."], "from_the_separate_reactants_to_the_saddle_without_tunnelling": {"enthalpy_at_298_K_kJ_per_mol": {"ωB97M-V": -32.9, "PBE0-D3(BJ)": -43.0, "r²SCAN-D4": -43.4, "ωB97M(2)": -29.1, "CCSD(T)": -30.6}, "agreement": "The 5 values agree on its sign. They span 14 kJ/mol, or 44% of ωB97M-V's.", "its_parts_kJ_per_mol": {"ωB97M-V electronic energy": -26.4, "spin–orbit shift": 0.0, "PBE0-D3(BJ) zero-point energy": -0.9, "heating to 298 K": -5.6}, "PBE0-D3(BJ)_entropy_at_298_K_J_per_mol_K": -153, "ωB97M-V_Gibbs_energy_at_1_bar_kJ_per_mol": {"298 K": 13, "500 K": 43, "700 K": 73}, "D3(BJ)_dispersion's_part_of_PBE0's_value_kJ_per_mol": -15.7}, "saddle_in_PBE0-D3(BJ)": {"imaginary_wavenumber_cm⁻¹": 969, "breaking": [{"bond": "N–H", "length_Å": 1.413, "order": 0.35}, {"bond": "Al–O", "length_Å": 1.874, "order": 0.43}], "forming": [{"bond": "O–H", "length_Å": 1.143, "order": 0.47}, {"bond": "Al–N", "length_Å": 1.901, "order": 0.55}], "moving_hydrogen's_intrinsic_charge_e": 0.36, "centre's_intrinsic_charge_e": 1.34, "atoms_Å": "Al 0.000 0.000 0.000; C 0.336 -3.274 1.107; C 0.472 -2.972 -0.368; C 1.917 -2.889 -0.813; O -0.209 -1.748 -0.643; H 0.788 -4.240 1.341; H 0.844 -2.505 1.694; H -0.713 -3.303 1.403; H -0.044 -3.748 -0.944; H 2.432 -2.098 -0.264; H 2.426 -3.837 -0.626; H 1.986 -2.677 -1.882; C 1.641 2.371 1.670; C 1.956 0.897 1.865; C 1.364 0.370 3.161; O 1.514 0.139 0.772; H 0.558 2.521 1.637; H 2.072 2.730 0.733; H 2.045 2.973 2.487; H 3.047 0.783 1.913; H 0.276 0.470 3.141; H 1.614 -0.684 3.293; H 1.748 0.922 4.023; C -3.258 0.521 -0.668; C -2.742 0.449 0.760; C -3.149 -0.854 1.428; O -1.357 0.618 0.815; H -4.348 0.468 -0.698; H -2.866 -0.314 -1.256; H -2.949 1.457 -1.138; H -3.192 1.277 1.324; H -4.236 -0.952 1.475; H -2.754 -0.895 2.444; H -2.750 -1.703 0.868; N 0.118 0.238 -1.882; H -0.010 -1.138 -1.589; H -0.626 0.678 -2.404; H 1.001 0.541 -2.268"}}, "rates": {"method": "Transition-state theory for this one path, with no tunnelling or recrossing, for a free precursor molecule in 100 Pa of the co-reactant. It's capped where the step or its reverse would outrun the collisions of hard spheres 5 Å across. Where the two bind by over about 90 kJ/mol, most of the precursor can be held as their complex, and reacts more slowly than this. It's the forward rate alone, in the high-pressure limit, so a small molecule at a reactor's pressure can be far slower, and a surface far faster. The rates aren't checked against measurements, and an error of 10 kJ/mol changes one 8-fold at 300 °C. The methods share their entropies, whose error can be tenfold too, and isn't in the spread.", "200 °C": {"log10_of_the_rate_per_s": {"ωB97M-V": 4.8, "PBE0-D3(BJ)": 5.1, "r²SCAN-D4": 4.7, "ωB97M(2)": 4.9, "CCSD(T)": 4.8}, "spread_across_methods_in_powers_of_ten": 0.4, "in_ωB97M-V": {"set_by": "the products' parting", "ΔH_kJ_per_mol": 48, "log10_of_the_prefactor_of_exp(−ΔH/RT)_per_s": 10.2}}, "300 °C": {"log10_of_the_rate_per_s": {"ωB97M-V": 5.1, "PBE0-D3(BJ)": 6.0, "r²SCAN-D4": 5.7, "ωB97M(2)": 4.8, "CCSD(T)": 4.9}, "spread_across_methods_in_powers_of_ten": 1.3, "in_ωB97M-V": {"set_by": "the saddle", "ΔH_kJ_per_mol": -32, "log10_of_the_prefactor_of_exp(−ΔH/RT)_per_s": 2.2}}, "400 °C": {"log10_of_the_rate_per_s": {"ωB97M-V": 4.8, "PBE0-D3(BJ)": 5.5, "r²SCAN-D4": 5.6, "ωB97M(2)": 4.5, "CCSD(T)": 4.6}, "spread_across_methods_in_powers_of_ten": 1.1, "in_ωB97M-V": {"set_by": "the saddle", "ΔH_kJ_per_mol": -31, "log10_of_the_prefactor_of_exp(−ΔH/RT)_per_s": 2.4}}}, "species": [{"species": "Al(OiPr)3", "name": "triisopropoxoaluminium", "formula": "C9H21AlO3", "spin": "singlet", "starts_relaxed": {"by the learned potential": 52, "by DFT, until clearly higher": 2}, "in_PBE0-D3(BJ)": {"bonds_to_the_centre": [{"ligand": "OiPr", "count": 3, "distances_Å": {"Al–O": 1.684}, "bond_order": 0.8, "relaxed_force_constant_N_per_m": 405, "ligand's_intrinsic_charge_e": -0.47}], "angles_degrees": {"O–Al–O": [120]}, "centre's_charge_e": {"intrinsic": 1.41, "Bader": 2.52}, "dipole_moment_D": 0.01, "highest_filled_level_eV": -7.8, "orbital_gap_eV": 7.45, "zero_point_energy_kJ_per_mol": 777.9, "entropy_at_298_K_J_per_mol_K": 552, "strongest_harmonic_infrared_bands_[cm⁻¹,km/mol]": [[1054, 268], [1210, 862], [3016, 128], [3121, 163], [3128, 150]], "atoms_Å": "Al 0.000 0.000 0.000; C 1.163 -3.183 -0.025; C 0.601 -2.482 -1.246; C 1.699 -1.982 -2.166; O -0.249 -1.423 -0.865; H 1.763 -4.049 -0.311; H 1.800 -2.498 0.543; H 0.355 -3.527 0.623; H -0.022 -3.193 -1.802; H 2.344 -1.278 -1.632; H 2.317 -2.808 -2.523; H 1.270 -1.475 -3.032; C 1.911 2.748 0.553; C 2.046 1.453 1.333; C 1.374 1.539 2.690; O 1.533 0.370 0.591; H 0.855 2.984 0.397; H 2.397 2.658 -0.420; H 2.372 3.579 1.090; H 3.113 1.246 1.484; H 0.309 1.756 2.568; H 1.479 0.595 3.227; H 1.817 2.331 3.298; C -2.811 1.042 -1.588; C -2.649 1.025 -0.079; C -3.339 -0.171 0.549; O -1.284 1.054 0.275; H -3.865 1.093 -1.868; H -2.385 0.133 -2.022; H -2.300 1.907 -2.015; H -3.093 1.940 0.330; H -4.411 -0.160 0.339; H -3.202 -0.165 1.632; H -2.921 -1.099 0.148"}}, {"species": "NH3", "name": "ammonia", "formula": "H3N", "smiles": "N", "spin": "singlet"}, {"species": "Al(NH2)(OiPr)2", "name": "amidodiisopropoxoaluminium", "formula": "C6H16AlNO2", "spin": "singlet", "starts_relaxed": {"by the learned potential": 56, "by DFT, until clearly higher": 3}, "in_PBE0-D3(BJ)": {"bonds_to_the_centre": [{"ligand": "NH2", "count": 1, "distances_Å": {"Al–N": 1.76}, "bond_order": 0.91, "relaxed_force_constant_N_per_m": 403, "ligand's_intrinsic_charge_e": -0.41}, {"ligand": "OiPr", "count": 2, "distances_Å": {"Al–O": 1.689}, "bond_order": 0.76, "relaxed_force_constant_N_per_m": 385, "ligand's_intrinsic_charge_e": -0.5}], "angles_degrees": {"N–Al–O": [118, 122], "O–Al–O": [120]}, "centre's_charge_e": {"intrinsic": 1.39, "Bader": 2.5}, "dipole_moment_D": 1.09, "highest_filled_level_eV": -7.25, "orbital_gap_eV": 6.76, "zero_point_energy_kJ_per_mol": 585.2, "entropy_at_298_K_J_per_mol_K": 500, "strongest_harmonic_infrared_bands_[cm⁻¹,km/mol]": [[1072, 132], [1206, 298], [1223, 195], [3120, 89], [3128, 99]], "atoms_Å": "Al 0.000 0.000 0.000; N -1.750 0.048 0.179; H -2.243 0.080 1.055; H -2.400 0.021 -0.587; C 2.052 -0.401 3.440; C 0.829 0.136 2.725; C 0.553 1.583 3.091; O 1.029 0.014 1.339; H 1.928 -0.352 4.523; H 2.931 0.186 3.163; H 2.233 -1.439 3.158; H -0.039 -0.469 3.027; H -0.336 1.952 2.574; H 1.401 2.208 2.801; H 0.392 1.695 4.165; C 2.678 -1.348 -1.605; C 1.948 -0.101 -2.069; C 2.699 1.163 -1.695; O 0.638 -0.071 -1.556; H 3.670 -1.413 -2.058; H 2.116 -2.242 -1.879; H 2.798 -1.329 -0.518; H 1.852 -0.140 -3.162; H 2.151 2.045 -2.032; H 2.821 1.220 -0.610; H 3.691 1.181 -2.152"}}, {"species": "iPrOH", "name": "isopropanol", "formula": "C3H8O", "smiles": "CC(C)O", "spin": "singlet"}], "run_times": ["search over shapes, conformers and spins, with the learned potential OrbMol-v2, 4 runs (4 to 34 atoms): 11 to 486 s each on 4 vCPUs (AMD EPYC).", "PBE0-D3(BJ) relaxations and vibrations, in the DFT code (34 atoms): 280 s on 16 vCPUs (AMD EPYC).", "single points in four functionals, with PBE0's charges and bond orders, in the DFT code, 2 runs (34 to 38 atoms): 145 to 203 s each on 16 vCPUs (AMD EPYC).", "PBE0-D3(BJ) relaxations and vibrations, in the DFT code, 2 runs (4 to 12 atoms): 7 to 21 s each on 4 vCPUs (AMD EPYC).", "single points in four functionals, with PBE0's charges and bond orders, in the DFT code, 2 runs (4 to 12 atoms): 15 to 40 s each on 4 vCPUs (AMD EPYC).", "PBE0-D3(BJ) relaxations and vibrations, in the DFT code (26 atoms): 300 s on 8 vCPUs (AMD EPYC).", "single points in four functionals, with PBE0's charges and bond orders, in the DFT code (26 atoms): 144 s on 8 vCPUs (AMD EPYC).", "CCSD(T) in a triple-zeta basis, and MP2 in a quadruple-zeta one, in the DFT code, 3 runs (26 to 38 atoms): 28 to 68 s each on one H200.", "CCSD(T) in a triple-zeta basis, and MP2 in a quadruple-zeta one, in the DFT code (4 atoms): 3 s on 4 vCPUs (AMD EPYC).", "CCSD(T) in a triple-zeta basis, and MP2 in a quadruple-zeta one, in the DFT code (12 atoms): 17 s on 8 vCPUs (AMD EPYC).", "search for the saddle point, with the learned potential OrbMol-v2 (38 atoms): 1,555 s on 4 vCPUs (AMD EPYC).", "PBE0-D3(BJ) saddle search and vibrations, in the DFT code (38 atoms): 209 s on 16 vCPUs (AMD EPYC)."]}